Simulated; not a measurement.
{"formula": "Nb2Rh2GaSb", "space_group": "I-42d", "property": "surface energy and band edges", "of": {"face": "(0 0 1)", "terminations": ["2 Rh, with Nb2GaSb at 1.51 Å beneath it as cut", "Nb2GaSb, with 2 Rh at 1.51 Å beneath it as cut"]}, "method": {"name": "r²SCAN on a slab, with HSE06 for the band edges that are marked so", "program": "dft", "known_error": "In our tests on ten faces, ionisation energies were on average 0.4 eV off in HSE06 and 0.8 in r²SCAN, and up to 1.1 and 1.7 too low (MgO), and seven faces' affinities 0.3 and 0.4 eV off on average, and up to 0.9 and 1.2; the surface energy is untested."}, "notes": ["The band edges given are the crystal's own.", "The surface stress is rough: in our test on one face of a metal, it went from 0.8 to 1.9 N/m with the mesh and the thickness.", "The slab's two sides differ, so its energy and stress are their means, and any pair of numbers is in the order of the terminations.", "The slab is bare and stoichiometric. A learned potential (PET-OMat) chose its cut and starting positions, from which r²SCAN relaxed it, with its middle held. A reconstruction may have been missed.", "The values leave out spin–orbit coupling.", "The remaining notes are on the crystal's structure and ground state.", "In an intermetallic compound, boride, carbide or silicide of a transition metal, the gap in r²SCAN can be too wide as well as too narrow."], "caution": "Some of these results are doubtful; see the notes after them.", "values": {"mean_surface_energy_J_per_m2": 2.21, "ionisation_energy_eV": [4.5, 4.53], "electron_affinity_eV": [3.99, 4.02], "ionisation_energy_hse06_eV": [4.73, 4.72], "electron_affinity_hse06_eV": [3.83, 3.82], "work_function_eV": [4.05, 4.07], "mean_tensile_surface_stress_averaged_over_directions_N_per_m": 1.9, "outer_atoms_move_out_from_slab_middle_A": [{"Rh": -0.17}, {"Nb": -0.28, "Ga": -0.08, "Sb": 0.17}]}, "structure": {"cell": {"a": 6.069, "c": 12.111}, "sites": [["Nb", "8c", 0, 0, 0.2441], ["Rh", "8d", 0.2461, 0.25, 0.125], ["Ga", "4a", 0, 0, 0], ["Sb", "4b", 0, 0, 0.5]], "relaxed_in": "r²SCAN", "starting_structure": "a calculated one from the Open Quantum Materials Database", "slab": {"atoms": 36, "thickness_A": 18.2, "surface_cell": {"a": 6.07, "b": 6.07, "gamma": 90.0}}}, "ground_state": {"method": "r²SCAN", "program": "dft", "energy_above_hull_meV_per_atom": 3, "magnetic_order": "none"}, "notes_on_the_results": {"notes": ["Relaxing forms new Nb–Nb bonds of 2.84 Å.", "The slab has no gap, because its faces have states of their own or charge passes between them. Moments or a larger reconstruction could open a gap and lower the energy.", "The band edges in HSE06 rest on its gap for the crystal, of 0.90 eV. In our tests on eight semiconductors of Ru or Ir, HSE06's gaps were 0.3 eV wider than measured on average, and r²SCAN's were the nearer in six.", "HSE06 was run on a mesh that is coarse for a slab with no gap, so its band edges are less sure.", "The cut breaks 10.9 Nb–Rh (2.57 to 2.68 Å), 5.4 Nb–Ga (2.96 Å), 5.4 Nb–Sb (3.10 Å), 5.4 Rh–Ga (2.61 Å) and 5.4 Rh–Sb (2.64 Å) bonds per nm², for the two new faces together.", "Another cut of this face gives 2.29 J/m²."]}, "run_times": {"this_property": ["The learned potential PET-OMat, first guess at the structure, which DFT may not use (12 atoms): 11 s on 4 vCPUs (AMD EPYC).", "The learned potential PET-OMat, screening and relaxations of candidate slabs, 4 runs (at most 128 atoms): from 30 s (1 face) to 3.9 min (13 faces) on 16 vCPUs, summing to 6.2 min.", "r²SCAN relaxation in a fixed cell, 18 runs (cell with vacuum): from 22 s (24 atoms, 16 k-points, 7 steps) to 5.6 min (72 atoms, 20 k-points, 6 steps) on 16 vCPUs, summing to 25 min.", "r²SCAN single point, 28 runs: from 12 s (24 atoms, 12 k-points, cell with vacuum) to 5.7 min (72 atoms, 36 k-points, cell with vacuum) on 16 vCPUs, summing to 41 min.", "r²SCAN single point, 4 runs: from 31 s (24 atoms, 16 k-points, cell with vacuum) to 43 s (12 atoms, 140 k-points) on 4 vCPUs, summing to 2.4 min.", "r²SCAN single point with band energies, 2 runs (cell with vacuum): 3.7 min (72 atoms, 36 k-points, bands at 14 k-points) and 4.5 min (60 atoms, 64 k-points, bands at 20 k-points) on 16 vCPUs (AMD EPYC).", "r²SCAN single point with band energies (12 atoms, 75 k-points, bands at 1 k-point): 9 s on 4 vCPUs (AMD EPYC).", "HSE06 single point with band energies (12 atoms, 75 k-points, bands at 3 k-points): 47 s on 16 vCPUs (AMD EPYC).", "HSE06 single point, 6 runs (cell with vacuum): from 1.7 min (24 atoms, 12 k-points) to 9.4 min (48 atoms, 8 k-points) on 16 vCPUs, summing to 22 min.", "Together these used 28 vCPU-hours.", "These runs were for 6 cuts of its faces together."]}}